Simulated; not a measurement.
{"material": "amorphous SiO₂/largely crystalline HfO₂ with an oxide layer of 75% Ti and 25% Be", "family": "dipole layers between amorphous silica and largely crystalline hafnia", "design": {"dopant": "Ti", "codopant": "Be", "share": 25}, "added_cations_1e14_per_cm2": {"Be": 1.81, "Ti": 5.44}, "method": "Learned potentials made this structure. NEP89 quenched the two films, and PET-MAD relaxed them, and then, with every mass set to 25 u, melted the middle of the stack at 5000 K, held it at 3200 K for 4.5 ps, cooled it to 1400 K in 9 ps and then to 100 K, and relaxed it. r²SCAN at 500 eV (PAW, Γ point, dipole correction) then relaxed it for up to 12 steps, towards 0.12 eV/Å. Atoms tagged 0 stayed where the potentials put them, and those tagged 2 moved as one body. The undoped stacks' and crystalline oxides' values were calculated beforehand in the DFT code, with the same PAW files. A threshold shift is the vacuum step of a blank, which is the same stack with a layer of HfO₂, less this stack's.", "check_against_measurements": "This method missed its check: for six elements, differences between mean shifts were 0.32 V off, where 0.25 was allowed and predicting no change gives 0.44. That supports a large change's direction, and not its size. The other quantities are unchecked. No measured shift was compared for Be. Measured with Ti alone, in other stacks: about +0.25 V for 1 nm of its oxide (Maeng et al., Applied Physics Letters 96, 082905, 2010).", "limits": "There is no silicon channel, gate metal or fixed charge, and the layer was put at the interface by hand. The potentials have no explicit long-range electrostatics. PET-MAD's energies favour large dipoles more than r²SCAN's do, so it probably exaggerates differences between layers. The slab's free faces can set its gap. The melt's height is fixed by an assumed volume for each oxide, which the added thickness mostly repeats.", "note": "This is one small glass. Its step scatters from glass to glass by 0.6 to 1.2 V, depending on the layer, so only the mean of many is a prediction. A state's shares are as the DFT code divides it among the atoms, and another division would give other shares.", "zero_of_the_shifts": "The blank only adds HfO₂ to HfO₂, which should shift nothing, yet its vacuum step lies 0.26 ± 0.05 V from that of the stack with no layer, for an unknown cause. So the zero of these shifts is unsure by about that much, and those from the blank were mostly more negative than the measured ones. This layer's mean shift is negative from the blank and positive from the stack with no layer, so the calculation doesn't show which way it moves a threshold.", "threshold_shift_of_all_cells_V": {"mean": -0.066, "standard_error": 0.066, "cells": 126, "mean_from_the_stack_with_no_layer": 0.199}, "r2SCAN": {"vacuum_step_hafnia_less_silica_eV": -0.673, "slab_gap_eV": 3.517, "highest_filled_state_shares": {"O": 0.94, "Si": 0.02, "Hf": 0.01, "Ti": 0.03, "Be": 0.01}, "lowest_empty_state_shares": {"O": 0.22, "Si": 0.01, "Hf": 0.07, "Ti": 0.71, "Be": 0.0}, "threshold_shift_V": -0.934, "largest_force_left_eV_per_angstrom": 0.053, "dopants": {"Be": {"effective_coordination_number": 3.33, "oxygen_bond_angstrom": 1.595, "share_of_its_oxygens_on_Si": 0.43, "share_of_its_oxygens_on_Hf": 0.14}, "Ti": {"effective_coordination_number": 4.4, "oxygen_bond_angstrom": 1.876, "share_of_its_oxygens_on_Si": 0.44, "share_of_its_oxygens_on_Hf": 0.4}}, "Si_O_Si_bridges": 40, "oxygens_on_one_Si": 15, "O_O_bonds": 0}, "structure_from_the_learned_potentials": {"cell_angstrom": [10.5, 10.5, 29.0], "elements": "O O O Si O Si O Si O O O Si Si O Si O Si O O Si O O O Si Si O O O Si Si O Si O Si O Si O Si O Si O O Si O Si O O O O Si O O O O O O O O O O Si O Si O Si O O O O O Si O Hf Hf O Hf O O O O O O Hf O Hf Hf O Hf O Hf O O O O O Hf Hf Hf O O Hf O Hf O O O O Hf Hf O O O Hf O O O Hf O O Hf O O O Hf O O O O O O Hf O Hf O O O Hf O O Hf O O Hf O O O O Ti O O Ti Ti O Be Ti O O O Be O Ti Ti O O O O", "tags": "1110100110100011111010010000001110010101011001001011010100111100100011102221121221221211112211121112121211212121221211222122212121112122121212211111111111111111111111", "positions_angstrom": [[2.623, 5.784, 10.205], [6.832, 7.773, 16.168], [4.36, 0.811, 10.053], [3.048, 6.274, 8.722], [5.71, 5.742, 9.99], [3.704, 4.766, 6.257], [3.866, 1.414, 7.768], [3.843, 5.099, 15.853], [8.512, 9.624, 14.512], [5.513, 8.206, 5.643], [6.706, 4.91, 12.288], [8.765, 9.824, 6.575], [5.03, 0.634, 8.584], [2.208, 0.648, 5.819], [1.266, 8.93, 12.03], [6.724, 2.431, 18.07], [5.633, 7.18, 9.298], [7.819, 9.358, 11.954], [8.576, 1.598, 10.123], [8.962, 6.721, 6.766], [6.292, 7.596, 13.003], [8.94, 5.704, 8.046], [10.147, 10.12, 5.731], [2.648, 6.017, 11.845], [7.987, 1.631, 8.562], [7.657, 6.452, 5.796], [0.04, 3.918, 9.203], [5.44, 9.821, 7.693], [5.764, 9.775, 6.086], [8.961, 4.293, 8.843], [3.922, 1.858, 12.376], [4.498, 2.172, 15.991], [0.871, 1.448, 9.244], [3.611, 1.467, 6.167], [2.461, 5.691, 5.654], [6.317, 8.782, 11.901], [8.666, 0.412, 7.765], [9.136, 2.039, 11.663], [1.766, 6.825, 7.901], [0.922, 10.405, 9.27], [6.324, 6.992, 7.84], [7.887, 4.351, 10.055], [4.045, 2.274, 10.84], [6.371, 1.542, 8.635], [6.106, 6.777, 6.234], [9.474, 0.691, 12.488], [8.414, 3.063, 7.913], [5.112, 5.533, 5.831], [0.862, 9.383, 10.429], [1.471, 6.856, 6.292], [6.152, 8.312, 10.329], [0.148, 2.66, 11.439], [4.819, 0.511, 5.491], [4.168, 5.922, 12.442], [8.879, 8.308, 7.171], [5.315, 3.283, 10.599], [3.632, 4.993, 7.878], [3.628, 3.132, 5.845], [2.067, 7.56, 11.993], [1.682, 4.979, 12.583], [9.015, 9.743, 12.975], [5.163, 9.831, 12.334], [1.202, 9.896, 6.237], [1.726, 8.403, 5.758], [6.402, 4.499, 10.751], [1.096, 9.805, 7.842], [4.09, 7.516, 8.921], [7.354, 10.024, 5.758], [8.254, 2.996, 12.541], [2.606, 2.94, 10.288], [0.983, 2.896, 10.107], [10.402, 6.494, 6.025], [4.083, 9.387, 23.075], [9.34, 9.382, 23.087], [5.23, 0.634, 23.509], [3.078, 9.28, 19.423], [1.64, 4.113, 19.812], [0.303, 2.382, 21.691], [2.207, 10.15, 12.485], [5.555, 5.886, 21.69], [5.226, 4.137, 23.504], [4.164, 7.504, 19.253], [4.079, 5.884, 23.075], [8.086, 2.382, 21.504], [5.661, 0.66, 18.114], [1.421, 0.634, 21.973], [6.892, 4.142, 19.86], [0.404, 7.735, 17.604], [2.452, 4.718, 15.224], [8.158, 5.815, 19.289], [0.306, 9.384, 21.692], [8.081, 5.886, 21.504], [1.638, 0.719, 19.793], [9.411, 4.135, 19.619], [4.152, 4.091, 19.632], [1.415, 7.633, 21.969], [5.523, 4.1, 18.233], [2.907, 2.376, 19.377], [6.904, 7.768, 19.749], [2.789, 0.639, 23.448], [0.403, 0.744, 18.024], [10.483, 7.629, 23.502], [2.784, 5.852, 19.322], [5.225, 7.635, 23.506], [6.416, 5.892, 18.081], [3.346, 1.748, 14.977], [8.044, 0.635, 23.466], [5.772, 7.804, 17.96], [4.08, 2.384, 23.077], [9.554, 9.546, 17.462], [2.828, 5.881, 21.486], [4.927, 3.772, 15.887], [1.417, 4.132, 21.97], [2.834, 9.395, 21.488], [9.534, 2.276, 17.754], [5.561, 9.387, 21.696], [8.288, 2.358, 19.391], [8.836, 5.236, 17.468], [2.786, 4.136, 23.444], [9.337, 2.38, 23.087], [0.3, 5.881, 21.687], [1.599, 9.405, 18.064], [8.04, 7.635, 23.461], [6.671, 4.135, 21.986], [10.482, 4.131, 23.505], [9.49, 0.569, 19.588], [2.833, 2.382, 21.486], [1.715, 7.624, 19.861], [2.786, 7.636, 23.438], [6.951, 0.593, 19.839], [8.381, 9.391, 19.386], [3.644, 9.625, 14.706], [9.335, 5.88, 23.086], [9.601, 5.025, 13.758], [8.039, 4.134, 23.46], [8.089, 9.392, 21.505], [0.136, 4.079, 17.95], [10.487, 0.631, 23.508], [9.38, 7.543, 19.103], [6.675, 0.636, 21.99], [3.846, 5.412, 17.472], [5.56, 2.384, 21.697], [6.67, 7.635, 21.987], [1.532, 2.484, 17.868], [4.702, 6.221, 15.096], [1.406, 0.416, 16.088], [7.339, 5.155, 14.635], [3.806, 0.173, 13.207], [0.936, 2.529, 14.284], [4.16, 2.275, 17.656], [2.659, 9.453, 16.195], [8.942, 5.523, 15.491], [10.47, 4.451, 15.926], [8.096, 4.394, 13.226], [0.905, 4.265, 14.178], [9.499, 7.356, 16.016], [1.17, 5.909, 18.01], [1.784, 7.938, 16.063], [1.791, 1.617, 15.139], [4.256, 9.386, 17.532], [8.265, 8.802, 16.109], [5.688, 6.023, 13.54], [7.006, 9.552, 17.828], [10.345, 8.798, 12.773], [5.638, 1.057, 16.072], [4.185, 0.579, 19.533]]}, "structure_after_r2SCAN": {"cell_angstrom": [10.5, 10.5, 29.0], "elements": "O O O Si O Si O Si O O O Si Si O Si O Si O O Si O O O Si Si O O O Si Si O Si O Si O Si O Si O Si O O Si O Si O O O O Si O O O O O O O O O O Si O Si O Si O O O O O Si O Hf Hf O Hf O O O O O O Hf O Hf Hf O Hf O Hf O O O O O Hf Hf Hf O O Hf O Hf O O O O Hf Hf O O O Hf O O O Hf O O Hf O O O Hf O O O O O O Hf O Hf O O O Hf O O Hf O O Hf O O O O Ti O O Ti Ti O Be Ti O O O Be O Ti Ti O O O O", "tags": "1110100110100011111010010000001110010101011001001011010100111100100011102221121221221211112211121112121211212121221211222122212121112122121212211111111111111111111111", "positions_angstrom": [[2.607, 5.745, 10.166], [6.66, 7.483, 15.791], [4.329, 0.773, 10.039], [3.048, 6.274, 8.722], [5.666, 5.731, 9.955], [3.704, 4.766, 6.257], [3.866, 1.414, 7.768], [3.542, 4.896, 15.551], [8.432, 9.546, 14.377], [5.513, 8.206, 5.643], [6.593, 4.823, 12.208], [8.765, 9.824, 6.575], [5.03, 0.634, 8.584], [2.208, 0.648, 5.819], [1.288, 8.863, 11.936], [6.392, 2.164, 17.683], [5.624, 7.173, 9.281], [7.889, 9.097, 11.879], [8.534, 1.547, 10.101], [8.962, 6.721, 6.766], [6.147, 7.457, 12.897], [8.94, 5.704, 8.046], [10.147, 10.12, 5.731], [2.543, 5.92, 11.795], [7.987, 1.631, 8.562], [7.657, 6.452, 5.796], [0.04, 3.918, 9.203], [5.44, 9.821, 7.693], [5.764, 9.775, 6.086], [8.961, 4.293, 8.843], [3.974, 1.824, 12.365], [4.182, 1.965, 15.624], [0.79, 1.381, 9.366], [3.611, 1.467, 6.167], [2.461, 5.691, 5.654], [6.324, 8.697, 11.867], [8.666, 0.412, 7.765], [9.028, 1.951, 11.643], [1.766, 6.825, 7.901], [0.876, 10.342, 9.288], [6.324, 6.992, 7.84], [7.85, 4.327, 10.03], [4.007, 2.233, 10.824], [6.371, 1.542, 8.635], [6.106, 6.777, 6.234], [9.457, 0.57, 12.362], [8.414, 3.063, 7.913], [5.112, 5.533, 5.831], [0.769, 9.218, 10.355], [1.471, 6.856, 6.292], [6.135, 8.311, 10.286], [-0.021, 2.71, 11.446], [4.819, 0.511, 5.491], [4.02, 5.683, 12.453], [8.879, 8.308, 7.171], [5.238, 3.258, 10.486], [3.632, 4.993, 7.878], [3.628, 3.132, 5.845], [2.105, 7.502, 11.978], [1.43, 4.916, 12.342], [9.042, 9.622, 12.878], [5.268, 9.828, 12.33], [1.202, 9.896, 6.237], [1.726, 8.403, 5.758], [6.332, 4.454, 10.664], [1.096, 9.805, 7.842], [4.09, 7.516, 8.921], [7.354, 10.024, 5.758], [8.021, 2.777, 12.517], [2.531, 2.88, 10.351], [0.91, 2.874, 10.159], [10.402, 6.494, 6.025], [3.673, 9.122, 22.686], [8.93, 9.118, 22.698], [4.82, 0.369, 23.12], [2.809, 8.999, 19.058], [1.256, 3.827, 19.423], [-0.107, 2.117, 21.302], [2.235, 10.146, 12.196], [5.145, 5.621, 21.301], [4.816, 3.872, 23.116], [3.803, 7.21, 18.813], [3.669, 5.619, 22.686], [7.676, 2.118, 21.115], [5.327, 0.379, 17.699], [1.011, 0.369, 21.584], [6.518, 3.877, 19.489], [0.168, 7.513, 17.429], [2.174, 4.584, 14.863], [7.783, 5.568, 18.936], [-0.104, 9.119, 21.303], [7.671, 5.621, 21.115], [1.239, 0.513, 19.436], [9.039, 3.873, 19.288], [3.798, 3.796, 19.317], [1.006, 7.368, 21.58], [5.175, 3.816, 17.905], [2.553, 2.108, 18.996], [6.508, 7.521, 19.324], [2.38, 0.374, 23.059], [0.058, 0.504, 17.681], [10.073, 7.364, 23.114], [2.451, 5.561, 18.956], [4.815, 7.37, 23.117], [6.059, 5.604, 17.693], [2.995, 1.442, 14.699], [7.634, 0.37, 23.077], [5.452, 7.517, 17.48], [3.67, 2.119, 22.688], [9.292, 9.279, 17.216], [2.418, 5.616, 21.097], [4.593, 3.555, 15.469], [1.007, 3.867, 21.581], [2.424, 9.13, 21.098], [9.204, 2.038, 17.406], [5.151, 9.122, 21.307], [7.933, 2.108, 19.019], [8.532, 4.991, 17.166], [2.376, 3.871, 23.054], [8.928, 2.115, 22.698], [-0.109, 5.616, 21.298], [1.353, 9.224, 17.724], [7.63, 7.37, 23.072], [6.261, 3.87, 21.597], [10.072, 3.866, 23.116], [9.102, 0.336, 19.237], [2.423, 2.117, 21.098], [1.332, 7.387, 19.435], [2.376, 7.371, 23.049], [6.553, 0.307, 19.444], [8.01, 9.143, 19.032], [3.4, 9.337, 14.41], [8.925, 5.616, 22.697], [9.314, 4.904, 13.505], [7.63, 3.869, 23.071], [7.68, 9.127, 21.116], [-0.181, 3.813, 17.649], [10.077, 0.366, 23.118], [9.016, 7.28, 18.794], [6.265, 0.371, 21.601], [3.468, 5.036, 17.18], [5.15, 2.12, 21.308], [6.26, 7.37, 21.598], [1.221, 2.22, 17.451], [4.473, 6.118, 15.056], [1.007, 0.126, 15.698], [7.062, 4.926, 14.533], [3.779, 0.084, 13.107], [0.651, 2.369, 14.018], [3.852, 2.042, 17.275], [2.32, 9.212, 15.844], [8.7, 5.355, 15.27], [10.211, 4.257, 15.638], [7.849, 4.212, 13.099], [0.606, 4.104, 13.885], [9.302, 7.136, 15.78], [0.851, 5.639, 17.678], [1.512, 7.667, 15.814], [1.43, 1.36, 14.823], [3.993, 9.132, 17.161], [8.069, 8.562, 15.844], [5.552, 5.896, 13.504], [6.713, 9.295, 17.402], [10.421, 8.747, 12.785], [5.314, 0.837, 15.648], [3.819, 0.327, 19.119]]}, "run_times": ["melt and quench of 2 cells with the learned potential PET-MAD, 64 runs (166 atoms): 2,324 to 5,666 s each on 4 vCPUs (AMD EPYC, Intel Xeon).", "r²SCAN relaxation, 128 runs (166 atoms): 115 to 806 s each on 16 vCPUs (AMD EPYC, Intel Xeon).", "HSE06 single point, 4 runs (166 atoms): 637 to 804 s each on 16 vCPUs (AMD EPYC, Intel Xeon)."]}